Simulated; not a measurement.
{"formula": "Cu3NiCl8", "space_group": "C2/m", "property": "orbital make-up of the electronic states", "method": {"name": "r²SCAN+U+rVV10 (U = 3 eV on Cu and 2.4 eV on Ni), with Löwdin's projections of the states", "program": "our DFT code", "known_error": "In our tests on eleven compounds of Cr to Ni, VASP's U, which acts on other orbitals than our DFT code's, gave the d states 1 to 9 points more of the valence edge, in one made the lowest empty state another band's, and moved the d states' centre up by up to 0.4 eV and the anion's p down by up to 0.6 in the five where those were compared, while another choice of orbitals often changes a share by 10 to 60% of itself."}, "notes": ["Our DFT code projects the states on free atoms' orbitals, made orthogonal by Löwdin's method, and our own script averages over energy, so counts and shares are approximate.", "A shell's centre is the mean energy of the middle 80% of its filled states, over all its element's atoms, and its marks are the means around their 10% and 90% points. Its count includes its share of the bonds, so a formally empty shell has one too.", "Energies are from the valence-band top, and states are counted down to −12 eV, or −17 for Cl 3p. A shell may have gaps between its marks, so its centre is a mean and needn't be a level. Weight in a distant band can pull a mark far out, and the centre too.", "The U lowers the filled states of the shell that it acts on and raises the empty ones, so these figures depend on its size.", "The shares of the highest filled and the lowest empty state are means over any states that are degenerate with them. Those within 0.3 eV can differ, since a flatter band nearby can outweigh that state.", "The rest of the states lies in shells that aren't named, such as most elements' outer s, or in no orbital, as between the atoms. Most metals' empty p shells aren't projected on, so their neighbours' counts and shares take in part of that weight.", "The remaining notes are on the crystal's structure and ground state.", "In our tests on five chlorides and bromides, the gap in r²SCAN with a U was up to 1.5 eV too narrow.", "r²SCAN+U+rVV10 can choose the wrong magnetic order, or give one to a crystal that really has none.", "Where Cu is beyond divalent, the gap and the moments can be false: r²SCAN with a U gave both to LaCuO₃, whose films are paramagnetic metals (Wang et al., arXiv:2504.07369, 2025)."], "caution": "The crystal's structure or ground state is in some doubt; see the notes after the results.", "values": {"filled_shells": {"Cu 3d": {"electrons_per_atom": 9.3, "centre_eV": -3.69, "lower_mark_eV": -5.4, "upper_mark_eV": -1.9}, "Ni 3d": {"electrons_per_atom": 8.3, "centre_eV": -3.34, "lower_mark_eV": -5.3, "upper_mark_eV": -1.6}, "Cl 3p": {"electrons_per_atom": 5.5, "centre_eV": -2.53, "lower_mark_eV": -4.9, "upper_mark_eV": -0.7}}, "shares_within_0.3_eV_of_the_valence_band_top_percent": {"Cl 3p": 84, "Cu 3d": 9, "Ni 3d": 6, "the rest": 1}, "shares_within_0.3_eV_of_the_conduction_band_bottom_percent": {"Cu 3d": 56, "Cl 3p": 42, "the rest": 2}, "shares_of_the_highest_filled_state_percent": {"Cl 3p": 85, "Cu 3d": 8, "Ni 3d": 7}, "shares_of_the_lowest_empty_state_percent": {"Cu 3d": 58, "Cl 3p": 39, "the rest": 3}}, "structure": {"cell": {"a": 12.853, "b": 6.697, "c": 6.822, "beta": 123.15}, "sites": [["Cu", "2a", 0, 0, 0], ["Cu", "4e", 0.25, 0.25, 0], ["Ni", "2b", 0, 0.5, 0], ["Cl", "4i", 0.2604, 0, 0.2373], ["Cl", "4i", 0.2664, 0, 0.7786], ["Cl", "8j", 0.0052, 0.2425, 0.2416]], "relaxed_in": "r²SCAN+U+rVV10 (U = 3 eV on Cu and 2.4 eV on Ni)", "starting_structure": "a calculated one from the Alexandria database"}, "ground_state": {"method": "r²SCAN+U+rVV10", "program": "our DFT code", "energy_above_hull_meV_per_atom": 16, "magnetic_order": "antiferromagnetic"}, "notes_on_the_results": {"notes": ["The remaining notes are on the crystal's structure and ground state.", "The electrons with a U may settle in several states, and this is the lowest that a search found in this cell."]}, "run_times": {"this_property": ["Our DFT code, r²SCAN+U+rVV10 single point with density of states (24 atoms, 5×5×5 k-mesh, 10×10×10 k-mesh for the density of states, spin-polarised): 3.7 min on 16 vCPUs (Intel Xeon)."]}}